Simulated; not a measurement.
{"formula": "Sm2Ru5Ga9", "space_group": "I4/mmm", "property": "plasma frequency and Fermi velocity", "method": {"name": "r²SCAN", "program": "Our DFT code and BoltzTraP2 26.3.1", "known_error": "In our tests on 28 metals, its plasma frequencies missed the measured ones by 13% in the median and were mostly too high, most of all in the magnets Fe and FeSn, at 1.7 and 2.6 times the measured."}, "notes": ["BoltzTraP2 interpolated the bands from 89 irreducible k-points. The sums over the Fermi surface are at 300 K, without spin–orbit coupling. The plasma frequency is Drude's, unscreened. All electrons are taken to have one mean free path λ, which isn't calculated. Correlations that make electrons heavier are left out.", "The remaining notes are on the crystal's structure and ground state.", "Sm is calculated as trivalent, with its 4f electrons held in the core, so their moment and levels are left out. Its PAW file is pslibrary's, regenerated with an added f projector that was set by agreement with VASP."], "structure": {"cell": {"a": 6.156, "c": 13.508}, "sites": [["Sm", "4c", 0, 0.5, 0], ["Ru", "2a", 0, 0, 0], ["Ru", "4d", 0, 0.5, 0.25], ["Ru", "4e", 0, 0, 0.3212], ["Ga", "2b", 0, 0, 0.5], ["Ga", "16m", 0.2085, 0.2085, 0.1507]], "relaxed_in": "r²SCAN", "starting_structure": "a measured one from the Crystallography Open Database"}, "values": {"plasma_frequency_eV": 2.3, "rms_fermi_velocity_1e5_m_per_s": 3.97, "resistivity_times_mean_free_path_1e-16_ohm_m2": 43.0, "lowest_plasma_frequency_eV": 2.19, "highest_plasma_frequency_eV": 2.5, "resistivity_times_mean_free_path_along_best_axis_1e-16_ohm_m2": 40.1, "resistivity_times_mean_free_path_along_worst_axis_1e-16_ohm_m2": 44.6}, "ground_state": {"method": "r²SCAN", "program": "our DFT code", "energy_above_hull_meV_per_atom": 0, "magnetic_order_without_4f_moments": "none"}, "notes_on_the_results": {"notes": ["The plasma frequency is 2.19 eV in the ab plane and 2.50 along c, with a root mean square of 2.30. On their own k-mesh, these sums have 0.20 states per eV and atom at the Fermi level.", "The resistivity times λ is 44.6 × 10⁻¹⁶ Ω m² in the ab plane and 40.1 along c, with a harmonic mean of 43.0."]}, "run_times": {"this_property": ["Our DFT code, r²SCAN single point with band energies, 3 runs (16 atoms, 200 k-points): from 11 s (bands at 38 k-points) to 41 s (bands at 320 k-points) on 16 vCPUs (AMD EPYC), summing to 66 s.", "BoltzTraP2, band interpolation and Boltzmann transport, 2 runs (16 atoms, 7 bands): 3 s (38 irreducible k-points) and 3 s (89 irreducible k-points) on 4 vCPUs (AMD EPYC).", "Together these used 18 vCPU-minutes."]}}